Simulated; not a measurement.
{"material": "amorphous SiO₂/largely crystalline HfO₂ with an oxide layer of 50% La and 50% Nb", "family": "dipole layers between amorphous silica and largely crystalline hafnia", "design": {"dopant": "La", "codopant": "Nb", "share": 50}, "added_cations_1e14_per_cm2": {"La": 3.63, "Nb": 3.63}, "method": "Learned potentials made this structure. NEP89 quenched the two films, and PET-MAD relaxed them, and then, with every mass set to 25 u, melted the middle of the stack at 5000 K, held it at 3200 K for 4.5 ps, cooled it to 1400 K in 9 ps and then to 100 K, and relaxed it. r²SCAN at 500 eV (PAW, Γ point, dipole correction) then relaxed it for up to 12 steps, towards 0.12 eV/Å. Atoms tagged 0 stayed where the potentials put them, and those tagged 2 moved as one body. The undoped stacks' and crystalline oxides' values were calculated beforehand in the DFT code, with the same PAW files. A threshold shift is the vacuum step of a blank, which is the same stack with a layer of HfO₂, less this stack's.", "check_against_measurements": "This method missed its check: for six elements, differences between mean shifts were 0.32 V off, where 0.25 was allowed and predicting no change gives 0.44. That supports a large change's direction, and not its size. The other quantities are unchecked. No measured shift was compared for Nb.", "limits": "There is no silicon channel, gate metal or fixed charge, and the layer was put at the interface by hand. The potentials have no explicit long-range electrostatics. PET-MAD's energies favour large dipoles more than r²SCAN's do, so it probably exaggerates differences between layers. The slab's free faces can set its gap. The melt's height is fixed by an assumed volume for each oxide, which the added thickness mostly repeats.", "note": "This is one small glass. Its step scatters from glass to glass by 0.6 to 1.2 V, depending on the layer, so only the mean of many is a prediction. A state's shares are as the DFT code divides it among the atoms, and another division would give other shares.", "zero_of_the_shifts": "The blank only adds HfO₂ to HfO₂, which should shift nothing, yet its vacuum step lies 0.26 ± 0.05 V from that of the stack with no layer, for an unknown cause. So the zero of these shifts is unsure by about that much, and those from the blank were mostly more negative than the measured ones.", "threshold_shift_of_all_cells_V": {"mean": -0.347, "standard_error": 0.067, "cells": 127, "mean_from_the_stack_with_no_layer": -0.077}, "r2SCAN": {"vacuum_step_hafnia_less_silica_eV": -0.992, "slab_gap_eV": 3.669, "highest_filled_state_shares": {"Si": 0.0, "O": 0.93, "Hf": 0.06, "La": 0.0, "Nb": 0.01}, "lowest_empty_state_shares": {"Si": 0.0, "O": 0.33, "Hf": 0.05, "La": 0.04, "Nb": 0.59}, "threshold_shift_V": -0.925, "largest_force_left_eV_per_angstrom": 0.089, "dopants": {"La": {"effective_coordination_number": 6.36, "oxygen_bond_angstrom": 2.487, "share_of_its_oxygens_on_Si": 0.45, "share_of_its_oxygens_on_Hf": 0.45}, "Nb": {"effective_coordination_number": 4.39, "oxygen_bond_angstrom": 1.911, "share_of_its_oxygens_on_Si": 0.21, "share_of_its_oxygens_on_Hf": 0.58}}, "Si_O_Si_bridges": 42, "oxygens_on_one_Si": 12, "O_O_bonds": 0}, "structure_from_the_learned_potentials": {"cell_angstrom": [10.5, 10.5, 29.0], "elements": "Si Si O O Si O Si O O O O O Si O O O Si O O O O Si O O Si O O O O O Si O O O O O O Si O O Si O O O Si O O O O O O Si O Si O O O Si O Si Si O Si Si Si Si Si O Si O Si O O O O Hf O Hf O O Hf O O Hf Hf Hf O Hf Hf O Hf O O O O O O O O Hf Hf O O O Hf Hf O Hf O O O O O Hf O O Hf Hf O O O Hf O O O O O Hf O O O Hf Hf O O O O Hf Hf Hf O O O O La La O Nb La O O O Nb O Nb O O O O O O Nb O La O O O O", "tags": "111011001010100101001111001110011000111011100111001000000111101000000110222122221111121121111222212122212212221121122211112111211122212211212121111111111111111111111111", "positions_angstrom": [[0.402, 4.404, 13.594], [9.416, 3.234, 11.208], [9.859, 7.58, 9.617], [8.092, 8.083, 7.485], [0.141, 2.516, 8.733], [0.368, 8.4, 12.018], [3.524, 4.917, 7.51], [3.116, 3.634, 6.566], [1.373, 9.481, 9.746], [4.098, 6.416, 5.018], [4.312, 3.538, 11.146], [0.769, 2.7, 5.589], [4.459, 7.913, 11.475], [2.774, 8.664, 5.988], [2.64, 6.227, 7.151], [7.684, 1.287, 9.342], [5.498, 5.743, 5.651], [0.043, 3.463, 10.066], [1.29, 6.825, 5.063], [4.812, 10.078, 5.582], [3.79, 8.849, 10.344], [4.358, 4.978, 10.348], [10.478, 5.943, 13.599], [3.27, 0.932, 10.324], [6.309, 0.128, 5.776], [5.06, 5.32, 7.157], [4.647, 4.23, 14.143], [7.987, 6.401, 10.952], [3.387, 4.695, 9.089], [6.863, 2.955, 7.22], [2.055, 2.389, 6.545], [5.311, 2.068, 9.202], [6.072, 8.15, 11.272], [10.346, 6.828, 7.404], [1.585, 2.335, 8.104], [8.13, 5.674, 8.498], [1.631, 0.364, 19.809], [8.96, 0.733, 10.116], [3.975, 6.342, 11.139], [6.619, 6.899, 5.594], [2.951, 1.59, 16.344], [10.208, 1.042, 9.149], [8.181, 7.966, 13.014], [3.594, 10.123, 8.017], [2.75, 7.057, 5.757], [8.01, 3.89, 10.662], [5.9, 5.125, 9.848], [9.188, 9.735, 10.559], [6.418, 1.572, 5.017], [9.166, 7.465, 5.163], [4.262, 0.62, 16.586], [3.431, 10.082, 6.411], [10.021, 4.987, 5.652], [7.791, 7.989, 5.877], [2.642, 0.963, 6.047], [6.151, 4.342, 5.043], [6.517, 0.387, 7.362], [7.135, 7.203, 12.079], [6.181, 6.086, 12.777], [2.95, 9.984, 9.57], [4.55, 1.929, 10.658], [9.66, 3.036, 7.572], [7.486, 5.276, 9.934], [9.029, 7.041, 8.324], [10.364, 6.546, 5.793], [6.956, 3.012, 5.587], [6.589, 1.735, 8.247], [8.534, 3.008, 5.19], [9.867, 3.431, 5.998], [2.974, 3.263, 16.557], [0.038, 8.783, 10.482], [7.341, 9.453, 5.324], [5.917, 7.329, 23.977], [8.309, 9.078, 21.969], [3.109, 0.328, 23.924], [5.353, 3.758, 18.603], [5.588, 2.079, 22.166], [9.726, 0.325, 22.455], [5.916, 0.329, 23.977], [3.06, 9.079, 21.967], [8.192, 2.036, 19.802], [6.51, 6.831, 16.756], [8.833, 3.559, 16.18], [2.77, 2.113, 19.976], [0.157, 0.131, 18.405], [7.06, 9.078, 23.554], [9.35, 7.351, 20.359], [7.642, 2.048, 16.33], [4.475, 7.328, 22.45], [6.69, 1.9, 18.109], [2.66, 8.96, 19.928], [4.174, 3.855, 20.37], [6.547, 1.954, 14.687], [5.588, 5.578, 22.164], [3.059, 2.08, 21.968], [0.667, 0.325, 23.98], [3.059, 5.582, 21.968], [1.756, 3.778, 19.489], [8.357, 3.829, 23.929], [8.405, 5.602, 19.856], [1.812, 5.576, 23.555], [5.916, 3.83, 23.978], [0.337, 9.077, 22.167], [9.499, 0.292, 20.254], [7.062, 5.578, 23.555], [1.812, 2.076, 23.555], [4.403, 5.544, 18.39], [7.061, 2.077, 23.555], [0.667, 3.826, 23.983], [3.108, 3.828, 23.923], [9.432, 1.808, 18.164], [9.188, 9.245, 18.131], [8.309, 2.079, 21.97], [5.269, 7.44, 18.41], [8.342, 0.176, 15.983], [3.109, 7.329, 23.926], [9.724, 7.326, 22.455], [4.476, 3.829, 22.451], [6.984, 3.954, 19.694], [9.425, 3.793, 20.295], [6.238, 9.047, 15.136], [2.782, 5.622, 19.795], [0.337, 5.576, 22.168], [1.544, 1.238, 17.162], [1.882, 4.094, 12.981], [6.591, 9.193, 17.997], [0.336, 2.077, 22.17], [5.291, 0.334, 18.672], [4.168, 2.111, 18.562], [1.722, 7.254, 20.149], [0.668, 7.326, 23.98], [1.813, 9.075, 23.554], [9.725, 3.826, 22.456], [2.769, 5.733, 15.184], [8.358, 7.329, 23.929], [8.358, 0.327, 23.927], [4.168, 9.145, 18.614], [8.088, 8.987, 19.789], [4.476, 0.33, 22.452], [10.053, 7.774, 13.757], [5.587, 9.079, 22.164], [4.171, 0.401, 20.386], [8.309, 5.58, 21.97], [6.954, 7.144, 19.55], [4.931, 6.752, 14.673], [4.873, 0.261, 14.082], [9.068, 1.675, 11.443], [7.73, 5.326, 16.37], [6.535, 3.639, 13.047], [6.344, 4.114, 16.796], [2.96, 1.677, 14.682], [3.801, 7.692, 16.635], [1.954, 7.527, 16.745], [4.232, 7.289, 20.271], [7.674, 8.957, 16.308], [4.153, 8.345, 13.015], [7.644, 5.233, 14.583], [1.5, 8.927, 17.994], [1.651, 5.99, 17.783], [6.935, 0.282, 19.99], [5.344, 1.434, 11.984], [2.882, 3.976, 14.674], [1.024, 8.07, 15.226], [0.402, 3.814, 17.44], [0.702, 3.854, 15.09], [9.701, 3.736, 12.702], [8.848, 7.71, 15.611], [8.997, 5.516, 17.898]]}, "structure_after_r2SCAN": {"cell_angstrom": [10.5, 10.5, 29.0], "elements": "Si Si O O Si O Si O O O O O Si O O O Si O O O O Si O O Si O O O O O Si O O O O O O Si O O Si O O O Si O O O O O O Si O Si O O O Si O Si Si O Si Si Si Si Si O Si O Si O O O O Hf O Hf O O Hf O O Hf Hf Hf O Hf Hf O Hf O O O O O O O O Hf Hf O O O Hf Hf O Hf O O O O O Hf O O Hf Hf O O O Hf O O O O O Hf O O O Hf Hf O O O O Hf Hf Hf O O O O La La O Nb La O O O Nb O Nb O O O O O O Nb O La O O O O", "tags": "111011001010100101001111001110011000111011100111001000000111101000000110222122221111121121111222212122212212221121122211112111211122212211212121111111111111111111111111", "positions_angstrom": [[0.324, 4.346, 13.524], [9.376, 3.178, 11.174], [9.856, 7.537, 9.626], [8.092, 8.083, 7.485], [0.135, 2.49, 8.724], [0.342, 8.399, 12.001], [3.524, 4.917, 7.51], [3.116, 3.634, 6.566], [1.343, 9.471, 9.719], [4.098, 6.416, 5.018], [4.286, 3.503, 11.113], [0.769, 2.7, 5.589], [4.422, 7.874, 11.397], [2.774, 8.664, 5.988], [2.64, 6.227, 7.151], [7.656, 1.281, 9.354], [5.498, 5.743, 5.651], [0.036, 3.415, 10.068], [1.29, 6.825, 5.063], [4.812, 10.078, 5.582], [3.76, 8.828, 10.284], [4.339, 4.948, 10.326], [10.427, 5.892, 13.465], [3.21, 0.926, 10.288], [6.309, 0.128, 5.776], [5.06, 5.32, 7.157], [4.535, 4.138, 14.059], [7.978, 6.33, 10.958], [3.364, 4.665, 9.073], [6.863, 2.955, 7.22], [2.055, 2.389, 6.545], [5.277, 2.058, 9.16], [6.032, 8.079, 11.175], [10.346, 6.828, 7.404], [1.585, 2.335, 8.104], [8.13, 5.674, 8.498], [1.432, 0.126, 19.668], [8.945, 0.691, 10.08], [3.916, 6.312, 11.088], [6.619, 6.899, 5.594], [2.809, 1.448, 16.232], [10.178, 1.01, 9.095], [8.097, 7.964, 12.948], [3.594, 10.123, 8.017], [2.75, 7.057, 5.757], [7.981, 3.825, 10.59], [5.88, 5.096, 9.829], [9.161, 9.691, 10.504], [6.418, 1.572, 5.017], [9.166, 7.465, 5.163], [4.092, 0.424, 16.408], [3.431, 10.082, 6.411], [10.021, 4.987, 5.652], [7.791, 7.989, 5.877], [2.642, 0.963, 6.047], [6.151, 4.342, 5.043], [6.517, 0.387, 7.362], [7.077, 7.152, 12.029], [6.105, 6.04, 12.706], [2.915, 9.973, 9.543], [4.504, 1.901, 10.604], [9.66, 3.036, 7.572], [7.47, 5.238, 9.912], [9.029, 7.041, 8.324], [10.364, 6.546, 5.793], [6.956, 3.012, 5.587], [6.589, 1.735, 8.247], [8.534, 3.008, 5.19], [9.867, 3.431, 5.998], [2.893, 3.118, 16.476], [0.022, 8.76, 10.465], [7.341, 9.453, 5.324], [5.694, 7.082, 23.821], [8.086, 8.83, 21.814], [2.886, 0.081, 23.769], [5.159, 3.519, 18.428], [5.365, 1.831, 22.01], [9.503, 0.077, 22.299], [5.694, 0.082, 23.822], [2.837, 8.832, 21.812], [7.999, 1.805, 19.647], [6.348, 6.603, 16.611], [8.697, 3.346, 16.02], [2.59, 1.865, 19.818], [-0.016, -0.09, 18.255], [6.838, 8.83, 23.399], [9.154, 7.112, 20.206], [7.511, 1.845, 16.212], [4.252, 7.081, 22.295], [6.526, 1.663, 17.974], [2.464, 8.719, 19.772], [3.986, 3.602, 20.207], [6.423, 1.796, 14.569], [5.365, 5.33, 22.009], [2.836, 1.832, 21.812], [0.444, 0.078, 23.825], [2.836, 5.334, 21.812], [1.568, 3.538, 19.364], [8.134, 3.582, 23.773], [8.198, 5.367, 19.716], [1.59, 5.328, 23.4], [5.694, 3.582, 23.823], [0.115, 8.83, 22.012], [9.303, 0.044, 20.091], [6.839, 5.33, 23.4], [1.589, 1.829, 23.4], [4.243, 5.312, 18.238], [6.839, 1.83, 23.4], [0.444, 3.579, 23.828], [2.885, 3.581, 23.768], [9.251, 1.578, 18.009], [9.017, 9.02, 17.975], [8.086, 1.832, 21.815], [5.097, 7.206, 18.27], [8.235, -0.019, 15.828], [2.886, 7.081, 23.771], [9.502, 7.079, 22.3], [4.253, 3.582, 22.295], [6.778, 3.726, 19.535], [9.22, 3.546, 20.132], [6.09, 8.893, 15.048], [2.601, 5.383, 19.64], [0.114, 5.329, 22.013], [1.406, 1.088, 17.054], [1.793, 3.993, 12.904], [6.44, 8.956, 17.865], [0.114, 1.829, 22.015], [5.126, 0.096, 18.543], [3.99, 1.854, 18.402], [1.54, 7.011, 19.996], [0.446, 7.079, 23.824], [1.591, 8.828, 23.399], [9.502, 3.578, 22.3], [2.628, 5.634, 15.116], [8.135, 7.081, 23.774], [8.135, 0.08, 23.772], [4.018, 8.915, 18.514], [7.912, 8.749, 19.636], [4.254, 0.082, 22.297], [9.97, 7.706, 13.679], [5.364, 8.832, 22.009], [3.973, 0.18, 20.237], [8.086, 5.333, 21.815], [6.772, 6.898, 19.406], [4.801, 6.653, 14.57], [4.738, 0.135, 13.976], [9.064, 1.615, 11.413], [7.596, 5.116, 16.234], [6.443, 3.517, 12.956], [6.222, 3.886, 16.663], [2.795, 1.6, 14.571], [3.66, 7.515, 16.552], [1.82, 7.292, 16.597], [4.033, 7.036, 20.119], [7.556, 8.778, 16.192], [4.099, 8.319, 12.926], [7.578, 5.072, 14.45], [1.338, 8.691, 17.851], [1.489, 5.769, 17.655], [6.741, 0.041, 19.861], [5.302, 1.375, 11.906], [2.78, 3.857, 14.604], [0.92, 7.987, 15.117], [0.217, 3.608, 17.357], [0.601, 3.81, 15.023], [9.606, 3.674, 12.672], [8.727, 7.525, 15.505], [8.831, 5.295, 17.77]]}, "run_times": ["melt and quench of 2 cells with the learned potential PET-MAD, 64 runs (168 atoms): 2,417 to 5,120 s each on 4 vCPUs (AMD EPYC, Intel Xeon).", "r²SCAN relaxation, 127 runs (168 atoms): 125 to 1,059 s each on 16 vCPUs (AMD EPYC, Intel Xeon).", "HSE06 single point, 4 runs (168 atoms): 414 to 1,059 s each on 16 vCPUs (AMD EPYC, Intel Xeon)."]}